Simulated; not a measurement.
{"formula": "Mg4Ir2B3", "space_group": "C2/m", "property": "electric field gradients and quadrupole couplings", "method": {"name": "r²SCAN", "program": "dft", "known_error": "These runs use's own PAW data, which differ from the ground state's."}, "notes": ["The gradients are for atoms at rest. Vzz is the tensor's principal value of largest size. A coupling is the size of eQVzz/h, for the isotope's tabulated quadrupole moment Q (Stone, IAEA, INDC(NDS)-0833, 2021). A site's number counts its element's sites in the structure's order.", "Spin–orbit coupling is left out, which can move the gradients at and beside Ir. In our tests it moved some heavy elements' by next to nothing, and Bi's in Bi₂Se₃ by over half."], "caution": "Some of these results are doubtful; see the notes after them.", "structure": {"cell": {"a": 8.582, "b": 4.818, "c": 6.863, "beta": 115.49}, "sites": [["Mg", "4i", 0.3029, 0, 0.1417], ["Mg", "4i", 0.3066, 0, 0.6565], ["Ir", "4i", 0.0144, 0, 0.7186], ["B", "2a", 0, 0, 0], ["B", "4h", 0, 0.3246, 0.5]], "relaxed_in": "r²SCAN", "starting_structure": "a calculated one from the Alexandria database"}, "values": {"sites": {"Mg1": {"Vzz_1e21_V_per_m2": 2.35, "asymmetry": 0.33, "isotope": "25Mg", "quadrupole_coupling_size_MHz": 11.3, "highest_NQR_line_MHz": 3.32}, "Mg2": {"Vzz_1e21_V_per_m2": -1.75, "asymmetry": 0.88, "isotope": "25Mg", "quadrupole_coupling_size_MHz": 8.41, "highest_NQR_line_MHz": 2.27}, "Ir": {"Vzz_1e21_V_per_m2": 33.4, "asymmetry": 0.2, "Vzz_axis": "at 84° to its shortest bond (to B)", "isotope": "191Ir", "quadrupole_coupling_size_MHz": 659, "highest_NQR_line_MHz": 332}, "B1": {"Vzz_1e21_V_per_m2": -3.1, "asymmetry": 0.12, "isotope": "11B", "quadrupole_coupling_size_MHz": 3.04, "highest_NQR_line_MHz": 1.52}, "B2": {"Vzz_1e21_V_per_m2": -1.97, "asymmetry": 0.69, "isotope": "11B", "quadrupole_coupling_size_MHz": 1.93, "highest_NQR_line_MHz": 1.04}}}, "ground_state": {"method": "r²SCAN", "program": "dft", "energy_above_hull_meV_per_atom": 0, "magnetic_order": "none"}, "notes_on_the_results": {"notes": ["By Löwdin's projections in the DFT code, Ir's d orbitals hold 8.17 electrons, and dxy + dx²−y² − (dxz + dyz)/2 − dz² is −0.37, with z along the axis of Vzz. These counts move charge from anions to cations, so they compare only between sites with like neighbours, and to about 0.03 electron. A positive imbalance makes Vzz more positive, but uneven p orbitals, which aren't counted, often outweigh it.", "The gradient at Ir is less sure than the known error says.", "At Mg1, Mg2, B1 and B2, a coarser mesh of k-points may change the gradient by up to a quarter, or by 0.04 × 10²¹ V/m² where it is small.", "Where the asymmetry is near 1, Vzz's sign and axis say little."]}, "run_times": {"this_property": ["r²SCAN single point with electric field gradients (9 atoms, 3,179 k-points): 28 s on 16 vCPUs (Intel Xeon).", "r²SCAN single point with electric field gradients on a coarser k-mesh as a check (9 atoms, 1,521 k-points): 93 s on 4 vCPUs (Intel Xeon).", "r²SCAN single point (9 atoms, 700 k-points): 14 s on 16 vCPUs (AMD EPYC).", "Together these used 17 vCPU-minutes."]}}